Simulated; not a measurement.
{"formula": "C6H6OS4", "space_group": "Cc", "property": "band gap under pressure", "method": {"name": "r²SCAN+rVV10, from cells of slightly less and more volume with the shape and atoms relaxed, at 0 K", "program": "dft", "known_error": "In our tests of r²SCAN on nine mostly stiff crystals without moments, the gap's dE/d ln V was on average 1.0 eV from the measured one and its dE/dP 7 meV per GPa, though a soft crystal's error per GPa can be many times that."}, "notes": ["Its molecules, chains or layers are only weakly bound to one another, so the modulus, and any slope per GPa, is rough.", "The remaining notes are on the crystal's structure and ground state.", "In a crystal of molecules, the gap in r²SCAN+rVV10 was typically 35 to 45% narrower than by G₀W₀ in our tests."], "structure": {"cell": {"a": 16.194, "b": 4.308, "c": 12.944, "beta": 108.88}, "sites": [["C", "4a", 0, 0.0837, 0], ["C", "4a", 0.1338, 0.2099, 0.6383], ["C", "4a", 0.1568, 0.1637, 0.5476], ["C", "4a", 0.295, 0.1943, 0.8084], ["C", "4a", 0.3366, 0.0897, 0.6368], ["C", "4a", 0.3615, 0.2351, 0.7496], ["H", "4a", 0.2779, 0.0488, 0.3126], ["H", "4a", 0.3143, 0.1494, 0.1369], ["H", "4a", 0.3212, 0.2815, 0.8919], ["H", "4a", 0.3779, 0.4804, 0.7468], ["H", "4a", 0.3919, 0.0889, 0.6061], ["H", "4a", 0.4212, 0.1187, 0.8001], ["O", "4a", 0.4308, 0.2888, 0.4557], ["S", "4a", 0.0326, 0.0634, 0.6354], ["S", "4a", 0.0827, 0.0345, 0.9396], ["S", "4a", 0.1934, 0.4122, 0.7555], ["S", "4a", 0.253, 0.2881, 0.5276]], "relaxed_in": "r²SCAN+rVV10", "starting_structure": "a measured one from the Crystallography Open Database"}, "values": {"gap_slope_with_pressure_meV_per_GPa": -138, "gap_slope_with_log_volume_eV": 1.59, "least_direct_gap_slope_with_log_volume_eV": 2.04, "hydrostatic_bulk_modulus_GPa": 11.5}, "ground_state": {"method": "r²SCAN+rVV10", "program": "dft", "energy_above_hull_meV_per_atom": 189, "band_gap_eV": 2.87, "magnetic_order": "none"}, "notes_on_the_results": {"notes": ["With 2% less and more volume (steps of 0.02 in ln V), and the shape and atoms relaxed, the pressure changes by +0.25 and −0.21 GPa, which is a bulk modulus of 11.5 GPa. Each 1% of volume changes a by 0.23%, b by 0.56% and c by 0.26%, and the angles too.", "The r²SCAN+rVV10 gap changes by −32 meV when squeezed and by +32 meV when stretched, so dE/d ln V is 1.59 eV and dE/dP is −138.4 meV per GPa.", "The least direct gap changes by −42 meV when squeezed and by +40 meV when stretched, so its dE/d ln V is 2.04 eV and its dE/dP is −177.2 meV per GPa.", "The remaining notes are on the crystal's structure and ground state.", "Its volume ends 6% smaller than in the measured structure from which it began. The calculation leaves out thermal and zero-point expansion."]}, "run_times": {"this_property": ["r²SCAN+rVV10 relaxation in a fixed cell, 9 runs (34 atoms, 120 k-points): from 13 s (1 step) to 2.0 min (6 steps) on 16 vCPUs, summing to 8.4 min.", "r²SCAN+rVV10 single point with band energies, 3 runs (34 atoms, 36 k-points, bands at 37 k-points): 7 to 20 s each on 16 vCPUs, summing to 37 s.", "Together these used 2.4 vCPU-hours."]}}